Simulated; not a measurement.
{"formula": "HgZnTe2", "space_group": "Pmn2_1", "property": "large polarons", "method": {"name": "r²SCAN+rVV10, by Fröhlich's model and Feynman's solution of it, from the band masses, the Born charges and the vibrations at Γ, with the response to a field in r²SCAN", "program": "dft", "known_error": "In our tests on six simple semiconductors and halides, the electrons' coupling lay within 20% of the value that follows from measurements in five (listed by Devreese, arXiv:cond-mat/0004497) and was half of it in CuCl (whose measured phonon we took from memory), and holes, edges of d or f bands and compounds of Pb, Bi or Po weren't tested."}, "notes": ["Spin–orbit coupling is left out. Where an edge is made of the levels of Hg or Te, other than s levels, it can change that carrier's mass severalfold, and the other values change with the mass.", "Masses are in electron masses, at the polar phonons' energy from each band edge, and α is the Fröhlich coupling. The model leaves out short-range forces, which can trap a carrier whatever its α.", "The remaining notes are on the crystal's structure and ground state.", "The ground state's two gaps alone don't show whether spin–orbit coupling has inverted the bands.", "With spin–orbit coupling a gap in r²SCAN+rVV10 is usually too narrow, unless the bands are inverted, so it needn't be nearer the real one than the gap without."], "caution": "Some of these results are doubtful; see the notes after them.", "values": {"electron_frohlich_coupling": null, "electron_polaron_binding_meV": null, "electron_polaron_mass_m_e": null, "hole_frohlich_coupling": null, "hole_polaron_binding_meV": null, "hole_polaron_mass_m_e": null, "mean_longitudinal_polar_phonon_meV": null}, "structure": {"cell": {"a": 4.429, "b": 7.731, "c": 7.295}, "sites": [["Hg", "2a", 0, 0.0959, 0], ["Zn", "2a", 0, 0.421, 0.4995], ["Te", "2a", 0, 0.0993, 0.6144], ["Te", "2a", 0, 0.4362, 0.1357]], "relaxed_in": "r²SCAN+rVV10", "starting_structure": "a calculated one from the Alexandria database"}, "ground_state": {"method": "r²SCAN+rVV10", "program": "dft", "energy_above_hull_meV_per_atom": 18, "magnetic_order": "none"}, "notes_on_the_results": {"notes": ["A polar vibration is so soft that the coupling depends on small errors in the forces. The lowest polar one lies at 25 cm⁻¹, and its kinetic energy is 47% Te, 30% Hg and 22% Zn. Adding (2.5 meV)² to the square of each vibration's energy changes the coupling by more than our limit of 8%.", "ε∞ is 9.89 and ε₀ is 14.5, and 1/ε∞ − 1/ε₀, as a mean over directions, is 0.0321. The longitudinal polar modes that screen most lie between 5 and 24 meV. One mean stands for them only roughly. Of all this, only ε∞ counts as a value.", "Electrons, at Γ: the conductivity mass is 0.053, and α uses ⟨√m⟩² = 0.053. Summed over the polar modes, α is 0.23, and with a mean phonon of 15 meV the length √(ħ/2mω) is 68.5 Å. The polaron is bound by 3.5 meV, and its mass is 0.055. None of these numbers for the electrons counts as a value, since they rest on that soft vibration.", "Holes, at Γ: the conductivity mass is 0.16, and α uses ⟨√m⟩² = 0.30. Summed over the polar modes, α is 0.53, and with a mean phonon of 16 meV the length √(ħ/2mω) is 28.4 Å. The polaron is bound by 8.4 meV, and its mass is 0.19. With the band's anisotropy, the coupling is taken to add to the polaron's mass as α = 1.12 would in a round band. By direction and band, the masses run from about 0.044 to 1.4 or more, so one mass stands for them only roughly. None of these numbers for the holes counts as a value, since they rest on that soft vibration.", "The lowest vibration at Γ, at 11 cm⁻¹, is too near zero to tell whether the crystal would distort.", "With so narrow a calculated gap, ε∞ and a light band's mass can be far off, and the polarons' values with them.", "The remaining notes are on the crystal's structure and ground state.", "Another structure of this formula, one built by analogy in space group I-42d, lies 16 meV per atom below the crystal.", "In r²SCAN+rVV10, a gap as narrow as this crystal's is often half the real one, or less."]}, "run_times": {"this_property": ["r²SCAN+rVV10 finite-difference Γ-point phonons with their ground state (8 atoms, 160 k-points): 2.4 min on 16 vCPUs (Intel Xeon).", "r²SCAN DFPT permittivity and Born charges with their ground state (8 atoms, 160 k-points, further k-points of its own for the field's response): 64 s on 16 vCPUs (Intel Xeon).", "r²SCAN+rVV10 single point with band energies (8 atoms, 90 k-points, bands at 56 k-points): 27 s on 4 vCPUs (Intel Xeon).", "Together these used 58 vCPU-minutes."]}}